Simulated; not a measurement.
{"formula": "CuBrCl4", "space_group": "C2/c", "property": "refractive index and optical absorption", "method": {"name": "r²SCAN+rVV10 by independent particles, moved to HSE06's gap, without excitons, local fields, phonons or spin–orbit coupling", "program": "dft", "known_error": "We have no test on magnets, and in our tests on 54 other crystals with direct gaps over 1.2 eV, it missed the refractive index measured below the gap by 3% on average."}, "notes": ["HSE06 can hold up moments and open a false gap in a compound of more than divalent copper that is really a metal.", "The onsets share the error of HSE06's gap. In our tests on 44 magnetic insulators of 3d metals, HSE06 missed the measured gap, mostly an edge of absorption, by 0.7 eV on average, and was usually too wide.", "The remaining notes are on the crystal's structure and ground state.", "Without a U, the gap in r²SCAN+rVV10 of a compound with moments on an open d shell can be several times too narrow.", "r²SCAN+rVV10 can choose the wrong magnetic order, or give one to a crystal that really has none."], "caution": "Some of these results are doubtful; see the notes after them.", "structure": {"cell": {"a": 7.194, "b": 15.799, "c": 5.93, "beta": 96.48}, "sites": [["Cu", "4e", 0, 0.0523, 0.25], ["Br", "4e", 0, 0.6532, 0.25], ["Cl", "8f", 0.1867, 0.0492, 0.5924], ["Cl", "8f", 0.1782, 0.1627, 0.113]], "relaxed_in": "r²SCAN+rVV10", "starting_structure": "a calculated one from the Alexandria database"}, "values": {"refractive_index_at_long_wavelengths": 2.55, "electronic_permittivity": 6.65, "refractive_index_at_589_nm": 1.86, "refractive_index_at_589_nm_by_polarisation": {"at 27° from a": 1.24, "along b": 1.71, "at 33° from c": 2.63}, "birefringence_at_long_wavelengths": 0.876, "birefringence_at_589_nm": 1.393, "abbe_number": null, "onset_of_direct_absorption_at_1_per_μm_eV": 1.28, "onset_above_band_gap_eV": 0.07, "onset_of_direct_absorption_at_10_per_μm_eV": 1.45, "direct_absorption_at_589_nm_per_μm": 22, "efficiency_of_an_ideal_solar_cell_0.5_μm_thick_by_direct_absorption_percent": 31.2}, "ground_state": {"method": "r²SCAN+rVV10", "program": "dft", "energy_above_hull_meV_per_atom": 71, "magnetic_order": "antiferromagnetic"}, "notes_on_the_results": {"notes": ["Every transition is moved up by 0.68 eV, which makes the least direct gap 1.21 eV, as in HSE06. That is also its band gap.", "The transition across r²SCAN+rVV10's least direct gap is forbidden or nearly so: its Kane energy 2|p|²/m is under 0.01 eV. The first transition at that point whose mean Kane energy is 1 eV or more lies 2.13 eV higher.", "Some polarisation reaches 1 per μm at 1.26 eV, and at 1.40 eV all of them do, a spread of 0.14 eV. The first polarisation lies at 34° from a and the last perpendicular to the ab plane, 58° apart.", "Up to 8 eV, the mean ε₂, smoothed by 0.1 eV, has peaks of 9.8 at 1.7 eV, 3.3 at 3.3 eV and 6.7 at 5.0 eV.", "Light of 589 nm lies above the direct gap, so the index there is the real part of a complex one, which we haven't tested and which can change fast with the wavelength. The mean index rises by 0.1186 from 656 to 486 nm, for an Abbe number of 7.4, which doesn't count, since the crystal absorbs at or near those wavelengths.", "The mean indices, the absorption, its onsets and the efficiency are from n and k averaged over the three principal polarisations, whose permittivities are the eigenvalues of the complex tensor. The electronic permittivity is the mean of those eigenvalues in the static limit, and so needn't be the mean index squared. At 589 nm the three polarisations have indices of 1.24, 1.71 and 2.63, and coefficients 4πk/λ of 30, 26 and 8.3 per μm. The onsets that are given for single polarisations are for linear ones, which needn't be these. Where the polarisations differ much, a real film or powder can be far from their mean, depending on its grains' size and orientation. Strong transitions at lower photon energies push at least one polarisation's ε₁ near or below zero there. Local fields and those transitions' lifetimes would move and weaken that resonance, so the values at this wavelength are only rough.", "Sunlight (AM1.5G) offers 39.4 mA/cm² above the band gap of 1.21 eV, of which a film 500 nm thick on a mirror, with no reflection at its front, absorbs 37.0. With only the radiative loss of a perfect absorber with that gap, a film's efficiency would be 31.2%. That is as uncertain as the absorption near the edge.", "The shift exceeds the gap that it corrects, so the strength of the absorption near the edge is uncertain. Where that absorption is strong, the index is uncertain too, even at long wavelengths. In a magnet one shift for all transitions is crude, and those within an ion's own shell, which colour many such crystals, are missing. Local fields would lower the index and the absorption most for light polarised perpendicular to its layers. In our tests on four layered semiconductors, that index less the one within the layers was 0.2 to 0.6 too high, so a large birefringence may be half the real one, and a small one many times too small or of the wrong sign."]}, "run_times": {"this_property": ["HSE06 single point with band energies (24 atoms, 12 k-points, bands at 6 k-points, spin-polarised): 41 s on 32 vCPUs (Intel Xeon).", "r²SCAN+rVV10 single point with independent-particle optics (24 atoms, 60 k-points, 30-point k-mesh for the optics, 227 bands, k·p interpolation between the k-points, spin-polarised): 2.3 min on 16 vCPUs (Intel Xeon).", "r²SCAN+rVV10 single point with independent-particle optics (24 atoms, 60 k-points, 1 k-point for the optics, 37 empty bands, spin-polarised): 2.7 min on 16 vCPUs (Intel Xeon).", "Together these used 1.7 vCPU-hours."]}}